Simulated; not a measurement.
{"formula": "BaClF", "space_group": "P4/nmm", "property": "relaxed structure and ground state", "method": {"name": "vdW-DF3-opt2", "program": "VASP 6.6.1", "in_general": "The crystal is relaxed with density functional theory in VASP, a plane-wave PAW code, using vdW-DF3-opt2, a nonlocal van der Waals functional, with spin. DFT starts from a learned potential's guess (PET-MAD or PET-OMat) where that lies near the starting structure, and from the starting structure too where the guess goes far. A few collinear magnetic orders are tried wherever a moment survives, and the relaxation keeps the starting symmetry unless such an order lowers it. All this is at 0 K, for perfectly ordered crystals, without zero-point energy, spin–orbit coupling or a Hubbard U. VASP gives the energies, forces and stresses, and our own optimiser moves the atoms and the cell, with the stress corrected for the finite cutoff."}, "values": {"volume_Å3_per_atom": 22.87, "density_g_per_cm3": 4.64, "formation_energy_eV_per_atom": -3.516, "band_gap_eV": 5.27, "least_direct_gap_eV": 5.27, "magnetic_order": "none"}, "structure": {"origin_choice": 2, "cell": {"a": 4.364, "c": 7.204}, "sites": [["Ba", "2c", 0.25, 0.25, 0.2058], ["Cl", "2c", 0.25, 0.25, 0.6479], ["F", "2a", 0.75, 0.25, 0]], "relaxed_in": "vdW-DF3-opt2", "starting_structure": "a measured one from the Crystallography Open Database", "before_relaxation": {"space_group": "P4/nmm", "origin_choice": 2, "cell": {"a": 4.394, "c": 7.225}, "sites": [["Ba", "2c", 0.25, 0.25, 0.2049], ["Cl", "2c", 0.25, 0.25, 0.6472], ["F", "2a", 0.75, 0.25, 0]]}}, "measured": ["Measured at an unlisted temperature: a = 4.394 Å and c = 7.225 Å (Sauvage, Acta Crystallographica B, 1974; COD 9013891). The relaxed volume is 1.6% smaller. In the measured cell, the relaxed fractional coordinates put every atom within 0.01 Å of its measured place."], "notes_on_the_results": {"notes": ["Relaxed BaClF: space group P4/nmm, 6 atoms in the primitive cell, 22.87 Å³ per atom, 4.64 g/cm³", "Neighbours: Ba has 4 F at 2.64 Å and 5 Cl (1 at 3.18 and 4 at 3.26 Å) [1 more Cl at 4.02 Å]. Cl has 5 Ba (1 at 3.18 and 4 at 3.26 Å). F has 4 Ba at 2.64 Å.", "Formation energy: −3.516 eV per atom, from bcc Ba (space group Im-3m), Cl₂ molecules and F₂ molecules.", "Magnetism: no moments survive from a start with parallel spins.", "Band gap (vdW-DF3-opt2): 5.27 eV, direct, at Γ."]}, "run_times": {"this_calculation": ["VASP, vdW-DF3-opt2 single point, 2 runs (6 atoms): 38 s (150 k-points) and 60 s (36 k-points, spin-polarised, light settings) on 16 vCPUs (AMD EPYC).", "The learned potential PET-OMat, finite-difference Hessian to precondition DFT's relaxation (6 atoms): 10 s on 4 vCPUs (AMD EPYC).", "VASP, vdW-DF3-opt2 relaxation (6 atoms, 36 k-points, 3 steps): 48 s on 16 vCPUs (AMD EPYC).", "VASP, vdW-DF3-opt2 single point with band energies (6 atoms, 64 k-points, bands at 66 k-points): 45 s on 16 vCPUs (AMD EPYC).", "Together these used 52 vCPU-minutes."]}}